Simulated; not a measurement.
{"formula": "Sc9Al3N2", "space_group": "P-3m1", "property": "relaxed structure and formation energy", "method": {"name": "r²SCAN", "program": "dft", "known_error": "On alloys and other crystals with few anions or none in our tests, it missed measured formation enthalpies by 0.05 eV per atom and volumes by 1.5% on average. Its competing phases and elements may have used one too. Put on one zero, their energies agreed within 0.13 meV per atom in nine of ten, but about one magnetic run in fifty ended in another state."}, "notes": ["A learned potential took the relaxation's first steps, and DFT finished it. No distortion of lower symmetry was looked for, except any that an order of spins or orbitals brings, so the crystal may be unstable against one.", "The hull is built from a list of measured and predicted phases of these elements, in the same method. Most of those were relaxed by a learned potential and then loosely by DFT, which in a few left the potential's cell as it was.", "In our tests the cohesive energies of 22 transition metals missed by 0.4 eV per atom on average, and a compound carries its elements' errors in proportion.", "The states at the Fermi level are averaged over about 0.1 eV.", "A label such as Sc1 counts that element's sites, in the structure's order.", "The formation energy is relative to hcp Sc (ferromagnetic in r²SCAN, unlike the real metal; the moments lower it by about 40 meV per atom), fcc Al and N₂ molecules.", "Our list of phases has no other structure of this formula, so none was compared."], "caution": "Some of these results are doubtful; see the notes after them.", "structure": {"cell": {"a": 6.252, "c": 7.669}, "sites": [["Sc", "3e", 0.5, 0, 0], ["Sc", "6i", 0.1693, 0.8307, 0.3297], ["Al", "1a", 0, 0, 0], ["Al", "2d", "1/3", "2/3", 0.6642], ["N", "2d", "1/3", "2/3", 0.1638]], "relaxed_in": "r²SCAN", "before_relaxation": {"source": "a calculated one from the Alexandria database", "space_group": "P-3m1", "cell": {"a": 6.267, "c": 7.685}, "sites": [["Sc", "3e", 0.5, 0, 0], ["Sc", "6i", 0.1693, 0.8307, 0.3298], ["Al", "1a", 0, 0, 0], ["Al", "2d", "1/3", "2/3", 0.6648], ["N", "2d", "1/3", "2/3", 0.1649]]}}, "values": {"formation_energy_eV_per_atom": -0.904, "energy_above_hull_meV_per_atom": 35, "cohesive_energy_eV_per_atom": 4.95, "band_gap_eV": 0.0, "states_at_fermi_level_per_eV_per_atom": 0.76, "unenhanced_sommerfeld_coefficient_mJ_per_K2_per_mol_of_atoms": 1.78, "density_g_per_cm3": 3.29, "volume_Å3_per_atom": 18.54, "magnetic_order": "ferromagnetic", "kind_of_order_is_decided_in_this_method": false, "net_moment_μB_per_formula_unit": 1.82, "dimensions_of_bonding": 3, "is_polar": false, "nearest_neighbours_Å": {"Sc–N": 2.19, "Sc–Al": 3.12}, "neighbours": {"Sc1": "2 N at 2.20 Å (180° apart), 8 Sc (4 at 3.10 and 4 at 3.13 Å) and 4 Al (2 at 3.13 and 2 at 3.14 Å)", "Sc2": "1 N at 2.19 Å, 8 Sc at 3.08 to 3.19 Å and 4 Al (2 at 3.12 and 2 at 3.13 Å)", "Al1": "12 Sc (6 at 3.12 and 6 at 3.13 Å) [cuboctahedron]", "Al2": "12 Sc (3 at 3.12, 6 at 3.13 and 3 at 3.14 Å) [cuboctahedron]", "N": "6 Sc (3 at 2.19 and 3 at 2.20 Å) [NSc₆ octahedron]"}, "lowest_mixture_of_other_formulas": [{"formula": "Sc3AlN", "space_group": "Pm-3m", "share_of_atoms": 0.714, "formation_energy_eV_per_atom": -1.197, "structure_is_by_analogy": true}, {"formula": "Sc3Al", "space_group": "P6_3/mmc", "share_of_atoms": 0.286, "formation_energy_eV_per_atom": -0.295, "structure_is_from": "the Materials Project"}], "energy_above_that_mixture_meV_per_atom": 35}, "notes_on_the_results": {"notes": ["The relaxed crystal is itself among the listed phases, one from Alexandria.", "The magnetic order is undecided, since the lowest states are too close to rank with confidence. DFT often gives a metal weak moments that the real one lacks, so this one's may not be real."]}, "run_times": {"relaxation_and_ground_state": ["The learned potential PET-MAD, first guess at the structure, which DFT may not use (14 atoms): 11 s on 4 vCPUs (AMD EPYC).", "r²SCAN single point, 5 runs (14 atoms): from 8 s (144 k-points, light settings) to 65 s (144 k-points, spin-polarised, light settings) on 4 vCPUs (AMD EPYC), summing to 1.9 min.", "r²SCAN single point, 6 runs: from 8 s (14 atoms, 448 k-points) to 38 s (28 atoms, 72 k-points, spin-polarised, light settings) on 16 vCPUs (AMD EPYC), summing to 2.0 min.", "r²SCAN relaxation, 2 runs (14 atoms, 144 k-points, 4 steps): 8 s and 14 s (spin-polarised) on 16 vCPUs (AMD EPYC).", "r²SCAN single point with band energies (14 atoms, 448 k-points, bands at 117 k-points, spin-polarised): 20 s on 16 vCPUs (AMD EPYC).", "Together these used 52 vCPU-minutes."]}}